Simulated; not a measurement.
{"material": "amorphous SiO₂/largely crystalline HfO₂ with an oxide layer of 75% Nb and 25% Te", "family": "dipole layers between amorphous silica and largely crystalline hafnia", "design": {"dopant": "Te", "codopant": "Nb", "share": 75}, "added_cations_1e14_per_cm2": {"Nb": 5.44, "Te": 1.81}, "method": "Learned potentials made this structure. NEP89 quenched the two films, and PET-MAD relaxed them, and then, with every mass set to 25 u, melted the middle of the stack at 5000 K, held it at 3200 K for 4.5 ps, cooled it to 1400 K in 9 ps and then to 100 K, and relaxed it. r²SCAN at 500 eV (PAW, Γ point, dipole correction) then relaxed it for up to 12 steps, towards 0.12 eV/Å. Atoms tagged 0 stayed where the potentials put them, and those tagged 2 moved as one body. The undoped stacks' and crystalline oxides' values were calculated beforehand in the DFT code, with the same PAW files. A threshold shift is the vacuum step of a blank, which is the same stack with a layer of HfO₂, less this stack's.", "check_against_measurements": "This method missed its check: for six elements, differences between mean shifts were 0.32 V off, where 0.25 was allowed and predicting no change gives 0.44. That supports a large change's direction, and not its size. The other quantities are unchecked. No measured shift was compared for Nb. No measured shift was compared for Te.", "limits": "There is no silicon channel, gate metal or fixed charge, and the layer was put at the interface by hand. The potentials have no explicit long-range electrostatics. PET-MAD's energies favour large dipoles more than r²SCAN's do, so it probably exaggerates differences between layers. The slab's free faces can set its gap. The melt's height is fixed by an assumed volume for each oxide, which the added thickness mostly repeats.", "note": "This is one small glass. Its step scatters from glass to glass by 0.6 to 1.2 V, depending on the layer, so only the mean of many is a prediction. A state's shares are as the DFT code divides it among the atoms, and another division would give other shares.", "zero_of_the_shifts": "The blank only adds HfO₂ to HfO₂, which should shift nothing, yet its vacuum step lies 0.26 ± 0.05 V from that of the stack with no layer, for an unknown cause. So the zero of these shifts is unsure by about that much, and those from the blank were mostly more negative than the measured ones.", "threshold_shift_of_all_cells_V": {"mean": -0.487, "standard_error": 0.064, "cells": 126, "mean_from_the_stack_with_no_layer": -0.21}, "r2SCAN": {"vacuum_step_hafnia_less_silica_eV": -1.152, "slab_gap_eV": 3.593, "highest_filled_state_shares": {"Si": 0.0, "O": 0.92, "Hf": 0.04, "Nb": 0.0, "Te": 0.04}, "lowest_empty_state_shares": {"Si": 0.0, "O": 0.31, "Hf": 0.03, "Nb": 0.64, "Te": 0.01}, "threshold_shift_V": -0.267, "largest_force_left_eV_per_angstrom": 0.085, "dopants": {"Nb": {"effective_coordination_number": 4.7, "oxygen_bond_angstrom": 1.927, "share_of_its_oxygens_on_Si": 0.21, "share_of_its_oxygens_on_Hf": 0.61}, "Te": {"effective_coordination_number": 3.46, "oxygen_bond_angstrom": 1.936, "share_of_its_oxygens_on_Si": 0.14, "share_of_its_oxygens_on_Hf": 0.57}}, "Si_O_Si_bridges": 44, "oxygens_on_one_Si": 8, "O_O_bonds": 0}, "structure_from_the_learned_potentials": {"cell_angstrom": [10.5, 10.5, 30.0], "elements": "Si O O Si Si Si Si O O Si Si O Si O O O O O O Si O O Si O O O O Si O Si O Si O O O O O O Si O O O Si O Si O Si Si O Si O Si Si O O Si O O O O O O O Si O Si O O O O O O O O O Hf Hf Hf O O O Hf O Hf O Hf O Hf Hf Hf O O O Hf O O Hf Hf O O Hf Hf O O O Hf O O Hf O O Hf O O O O O Hf Hf O O Hf O O Hf O O Hf Hf O O O O O O O O O O O Hf O O O O O Nb O O Te O Nb O O O O O O O Te O O O O Nb O Nb Nb Nb O O", "tags": "000110000011010101110110011001011111011101001111100011011110010010101010121212222212222122112112112121211122111211212122112212222111211211211122111111111111111111111111111", "positions_angstrom": [[0.76, 0.581, 5.98], [4.452, 4.374, 8.146], [8.65, 3.185, 6.869], [3.542, 3.191, 13.579], [9.942, 4.556, 10.613], [4.683, 7.5, 6.679], [5.706, 1.906, 6.072], [0.191, 9.733, 6.687], [2.17, 0.05, 5.327], [8.631, 1.666, 6.28], [5.979, 7.029, 10.637], [4.36, 7.152, 10.386], [9.533, 9.768, 7.829], [2.536, 3.712, 18.606], [4.379, 6.017, 6.066], [9.964, 6.177, 10.806], [1.183, 1.844, 6.905], [1.65, 0.367, 11.33], [8.545, 8.613, 16.328], [6.591, 1.701, 12.986], [5.341, 3.475, 5.808], [5.568, 10.194, 9.566], [6.142, 4.568, 12.726], [3.704, 10.429, 7.582], [3.813, 7.754, 8.035], [4.193, 10.126, 11.767], [9.037, 3.874, 11.766], [9.352, 4.511, 7.473], [2.787, 3.875, 6.169], [2.191, 4.653, 11.69], [4.206, 8.718, 5.689], [6.57, 5.173, 15.545], [10.421, 9.975, 9.239], [6.488, 3.097, 12.129], [4.68, 4.333, 13.381], [6.688, 0.489, 11.904], [7.197, 1.58, 5.53], [6.321, 8.455, 11.36], [3.558, 3.467, 9.264], [6.22, 5.754, 11.623], [8.646, 0.603, 7.522], [2.248, 4.171, 13.257], [1.56, 3.396, 7.116], [2.054, 3.38, 8.662], [3.145, 7.698, 9.453], [7.121, 4.925, 14.008], [0.871, 6.95, 10.903], [2.955, 0.547, 12.309], [0.572, 8.484, 11.27], [7.62, 7.162, 7.828], [9.89, 1.242, 5.287], [4.726, 0.668, 8.612], [5.688, 9.941, 11.189], [1.075, 1.562, 17.249], [8.622, 8.436, 7.825], [1.124, 9.704, 10.33], [6.963, 6.868, 9.323], [4.014, 1.899, 9.498], [5.33, 1.518, 13.969], [9.582, 4.357, 9.069], [0.354, 4.46, 6.838], [1.86, 6.231, 11.97], [4.675, 0.869, 5.353], [4.265, 4.461, 6.522], [2.535, 9.184, 9.693], [3.661, 10.243, 5.957], [1.779, 6.797, 9.534], [8.454, 5.859, 7.244], [2.804, 0.094, 13.869], [5.608, 1.663, 7.689], [3.446, 4.296, 10.687], [6.298, 7.531, 6.941], [1.67, 6.775, 19.198], [6.507, 1.54, 24.711], [10.024, 8.499, 20.97], [5.069, 1.539, 23.185], [3.504, 3.269, 20.506], [10.324, 5.034, 23.181], [6.181, 10.288, 22.898], [8.952, 5.033, 24.649], [3.655, 6.794, 22.706], [10.319, 1.538, 23.182], [10.317, 3.128, 19.149], [5.067, 8.54, 23.191], [3.653, 10.292, 22.703], [7.654, 10.287, 24.283], [8.914, 3.279, 22.698], [3.158, 6.9, 20.664], [7.657, 6.786, 24.283], [7.658, 3.284, 24.281], [6.908, 6.637, 19.3], [5.796, 3.868, 16.075], [3.696, 8.544, 24.663], [5.962, 8.524, 19.586], [7.564, 4.942, 20.953], [8.907, 6.789, 22.699], [3.394, 10.382, 20.569], [8.678, 10.25, 20.582], [1.255, 8.539, 24.71], [10.066, 5.106, 20.847], [2.404, 6.789, 24.288], [8.833, 3.19, 20.563], [6.19, 3.287, 22.89], [9.987, 1.462, 21.077], [3.377, 2.594, 15.076], [0.981, 4.874, 19.217], [0.941, 3.286, 22.89], [6.513, 5.035, 24.711], [6.183, 1.447, 18.992], [10.001, 10.343, 19.007], [4.699, 8.561, 21.159], [2.406, 3.286, 24.284], [4.975, 3.15, 18.987], [10.102, 6.75, 15.154], [0.934, 6.788, 22.897], [7.495, 8.511, 20.978], [0.932, 10.29, 22.897], [7.05, 9.824, 16.79], [2.402, 10.29, 24.287], [8.948, 8.539, 24.653], [0.665, 8.329, 17.127], [4.027, 3.484, 16.98], [3.697, 1.539, 24.659], [3.662, 3.285, 22.702], [8.59, 6.784, 20.612], [6.182, 6.79, 22.9], [1.261, 5.036, 24.71], [10.318, 8.539, 23.183], [5.073, 5.036, 23.186], [9.51, 7.148, 18.78], [5.554, 6.461, 15.516], [7.013, 1.229, 17.238], [8.904, 10.289, 22.696], [0.347, 5.42, 17.18], [2.314, 4.957, 20.828], [6.508, 8.538, 24.713], [2.171, 8.624, 20.877], [4.712, 1.584, 21.071], [1.255, 1.542, 24.712], [4.896, 4.998, 20.906], [0.769, 8.593, 19.273], [0.192, 1.803, 13.091], [3.701, 5.038, 24.655], [8.947, 1.533, 24.656], [4.955, 5.373, 17.917], [7.528, 1.469, 20.512], [9.259, 6.952, 16.786], [2.092, 7.142, 15.033], [4.286, 1.436, 17.022], [4.429, 7.036, 17.029], [2.756, 4.863, 16.116], [1.109, 5.396, 15.438], [0.914, 3.991, 10.964], [4.23, 7.431, 19.062], [10.427, 4.108, 14.678], [3.017, 9.569, 16.179], [3.356, 2.118, 12.361], [7.375, 9.87, 18.884], [2.232, 1.686, 20.382], [1.414, 8.88, 15.453], [4.907, 10.322, 19.228], [7.986, 1.845, 13.833], [7.443, 3.474, 18.982], [5.881, 8.262, 17.453], [0.806, 1.326, 18.933], [5.611, 9.956, 15.421], [9.5, 2.963, 13.414], [6.24, 4.843, 19.495], [4.14, 0.586, 15.335], [2.028, 10.176, 18.989], [7.855, 5.688, 16.477]]}, "structure_after_r2SCAN": {"cell_angstrom": [10.5, 10.5, 30.0], "elements": "Si O O Si Si Si Si O O Si Si O Si O O O O O O Si O O Si O O O O Si O Si O Si O O O O O O Si O O O Si O Si O Si Si O Si O Si Si O O Si O O O O O O O Si O Si O O O O O O O O O Hf Hf Hf O O O Hf O Hf O Hf O Hf Hf Hf O O O Hf O O Hf Hf O O Hf Hf O O O Hf O O Hf O O Hf O O O O O Hf Hf O O Hf O O Hf O O Hf Hf O O O O O O O O O O O Hf O O O O O Nb O O Te O Nb O O O O O O O Te O O O O Nb O Nb Nb Nb O O", "tags": "000110000011010101110110011001011111011101001111100011011110010010101010121212222212222122112112112121211122111211212122112212222111211211211122111111111111111111111111111", "positions_angstrom": [[0.76, 0.581, 5.98], [4.452, 4.374, 8.146], [8.65, 3.185, 6.869], [3.541, 3.128, 13.518], [9.913, 4.549, 10.614], [4.683, 7.5, 6.679], [5.706, 1.906, 6.072], [0.191, 9.733, 6.687], [2.17, 0.05, 5.327], [8.631, 1.666, 6.28], [5.945, 6.966, 10.601], [4.324, 7.079, 10.364], [9.533, 9.768, 7.829], [2.473, 3.506, 18.394], [4.379, 6.017, 6.066], [9.937, 6.167, 10.826], [1.183, 1.844, 6.905], [1.642, 0.365, 11.256], [8.551, 8.416, 16.128], [6.56, 1.617, 12.917], [5.341, 3.475, 5.808], [5.575, 10.162, 9.526], [6.142, 4.457, 12.62], [3.704, 10.429, 7.582], [3.813, 7.754, 8.035], [4.18, 10.11, 11.696], [8.972, 3.835, 11.706], [9.352, 4.511, 7.473], [2.787, 3.875, 6.169], [2.179, 4.648, 11.672], [4.206, 8.718, 5.689], [6.596, 4.997, 15.412], [10.407, 9.968, 9.23], [6.436, 2.982, 12.009], [4.693, 4.25, 13.314], [6.701, 0.387, 11.868], [7.197, 1.58, 5.53], [6.267, 8.383, 11.338], [3.559, 3.462, 9.258], [6.2, 5.663, 11.542], [8.646, 0.603, 7.522], [2.261, 4.167, 13.246], [1.56, 3.396, 7.116], [2.054, 3.38, 8.662], [3.12, 7.656, 9.437], [7.162, 4.764, 13.876], [0.845, 6.938, 10.892], [2.94, 0.524, 12.232], [0.566, 8.473, 11.257], [7.62, 7.162, 7.828], [9.89, 1.242, 5.287], [4.726, 0.668, 8.612], [5.676, 9.88, 11.142], [0.963, 1.277, 17.035], [8.622, 8.436, 7.825], [1.111, 9.682, 10.3], [6.951, 6.842, 9.305], [4.018, 1.896, 9.499], [5.274, 1.437, 13.868], [9.582, 4.357, 9.069], [0.354, 4.46, 6.838], [1.84, 6.22, 11.957], [4.675, 0.869, 5.353], [4.265, 4.461, 6.522], [2.517, 9.142, 9.677], [3.661, 10.243, 5.957], [1.742, 6.767, 9.515], [8.454, 5.859, 7.244], [2.764, 0.052, 13.774], [5.608, 1.663, 7.689], [3.432, 4.296, 10.674], [6.298, 7.531, 6.941], [1.622, 6.555, 18.995], [6.387, 1.324, 24.5], [9.93, 8.277, 20.773], [4.949, 1.323, 22.974], [3.408, 3.05, 20.307], [10.205, 4.818, 22.97], [6.061, 10.072, 22.687], [8.832, 4.817, 24.438], [3.536, 6.578, 22.495], [10.199, 1.322, 22.971], [10.251, 2.911, 18.938], [4.947, 8.324, 22.98], [3.534, 10.076, 22.492], [7.534, 10.071, 24.072], [8.794, 3.063, 22.487], [3.097, 6.666, 20.442], [7.537, 6.57, 24.072], [7.538, 3.068, 24.07], [6.854, 6.435, 19.1], [5.817, 3.696, 15.94], [3.576, 8.328, 24.452], [5.89, 8.327, 19.374], [7.455, 4.728, 20.784], [8.787, 6.573, 22.488], [3.316, 10.163, 20.359], [8.578, 10.044, 20.369], [1.135, 8.323, 24.499], [9.96, 4.89, 20.623], [2.284, 6.573, 24.077], [8.747, 2.985, 20.34], [6.07, 3.071, 22.679], [9.884, 1.25, 20.854], [3.331, 2.484, 14.988], [0.904, 4.665, 19.004], [0.821, 3.07, 22.679], [6.393, 4.819, 24.5], [6.104, 1.248, 18.726], [9.92, 10.102, 18.813], [4.616, 8.342, 20.942], [2.286, 3.07, 24.073], [4.931, 2.985, 18.83], [10.152, 6.598, 14.934], [0.814, 6.572, 22.686], [7.408, 8.305, 20.769], [0.812, 10.074, 22.686], [7.046, 9.617, 16.578], [2.282, 10.074, 24.076], [8.828, 8.322, 24.442], [0.639, 8.14, 16.949], [4.01, 3.367, 16.838], [3.577, 1.323, 24.448], [3.543, 3.069, 22.491], [8.51, 6.581, 20.404], [6.062, 6.573, 22.688], [1.141, 4.82, 24.499], [10.198, 8.323, 22.972], [4.954, 4.82, 22.975], [9.482, 6.91, 18.581], [5.581, 6.28, 15.35], [7.028, 1.018, 17.02], [8.784, 10.073, 22.485], [0.368, 5.262, 16.955], [2.205, 4.723, 20.623], [6.388, 8.322, 24.502], [2.097, 8.39, 20.687], [4.601, 1.372, 20.868], [1.135, 1.326, 24.501], [4.784, 4.824, 20.706], [0.71, 8.364, 19.109], [0.104, 1.706, 12.925], [3.581, 4.821, 24.444], [8.828, 1.317, 24.445], [4.905, 5.203, 17.734], [7.436, 1.269, 20.265], [9.297, 6.768, 16.581], [2.123, 7.061, 14.869], [4.322, 1.305, 16.912], [4.408, 6.856, 16.809], [2.807, 4.806, 15.972], [1.165, 5.28, 15.215], [0.885, 3.987, 10.983], [4.16, 7.248, 18.83], [10.444, 3.957, 14.558], [2.981, 9.447, 16.057], [3.304, 2.102, 12.28], [7.307, 9.666, 18.668], [2.14, 1.472, 20.165], [1.393, 8.76, 15.312], [4.843, 10.123, 19.027], [7.929, 1.773, 13.787], [7.389, 3.307, 18.761], [5.857, 8.07, 17.245], [0.706, 1.092, 18.725], [5.573, 9.802, 15.235], [9.444, 2.874, 13.326], [6.17, 4.646, 19.321], [4.121, 0.451, 15.228], [1.951, 9.956, 18.804], [7.891, 5.507, 16.322]]}, "run_times": ["melt and quench of 2 cells with the learned potential PET-MAD, 64 runs (171 atoms): 3,088 to 7,959 s each on 4 vCPUs (AMD EPYC, Intel Xeon).", "r²SCAN relaxation, 128 runs (171 atoms): 127 to 1,144 s each on 16 vCPUs (AMD EPYC, Intel Xeon).", "HSE06 single point, 4 runs (171 atoms): 452 to 833 s each on 16 vCPUs (AMD EPYC, Intel Xeon)."]}